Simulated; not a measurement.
{"formula": "La5Ir2AgIn2", "space_group": "P4/mbm", "property": "electric field gradients and quadrupole couplings", "method": {"name": "r²SCAN", "program": "dft", "known_error": "These runs use's own PAW data, which differ from the ground state's."}, "notes": ["The gradients are for atoms at rest. Vzz is the tensor's principal value of largest size. A coupling is the size of eQVzz/h, for the isotope's tabulated quadrupole moment Q (Stone, IAEA, INDC(NDS)-0833, 2021). A site's number counts its element's sites in the structure's order.", "Spin–orbit coupling is left out, which can move the gradients at and beside Ir and In. In our tests it moved some heavy elements' by next to nothing, and Bi's in Bi₂Se₃ by over half."], "caution": "Some of these results are doubtful; see the notes after them.", "values": {"sites": {"La1": {"Vzz_1e21_V_per_m2": 11.7, "asymmetry": 0.56, "isotope": "139La", "quadrupole_coupling_size_MHz": 58.3, "highest_NQR_line_MHz": 12.1}, "La2": {"Vzz_1e21_V_per_m2": 5.09, "asymmetry": 0.71, "isotope": "139La", "quadrupole_coupling_size_MHz": 25.4, "highest_NQR_line_MHz": 5.15}, "Ir": {"Vzz_1e21_V_per_m2": -30.7, "asymmetry": 0.23, "Vzz_axis": "at right angles to c (towards a neighbouring In)", "isotope": "191Ir", "quadrupole_coupling_size_MHz": 605, "highest_NQR_line_MHz": 305}, "Ag": {"Vzz_1e21_V_per_m2": -1.79, "asymmetry": 0.0}, "In": {"Vzz_1e21_V_per_m2": 6.04, "asymmetry": 0.17, "isotope": "115In", "quadrupole_coupling_size_MHz": 113, "highest_NQR_line_MHz": 18.7}}}, "structure": {"cell": {"a": 12.247, "c": 3.839}, "sites": [["La", "2c", 0, 0.5, 0.5], ["La", "8j", 0.0664, 0.2088, 0.5], ["Ir", "4g", 0.361, 0.861, 0], ["Ag", "2a", 0, 0, 0], ["In", "4g", 0.1855, 0.6855, 0]], "relaxed_in": "r²SCAN", "starting_structure": "a calculated one from the Alexandria database"}, "ground_state": {"method": "r²SCAN", "program": "dft", "energy_above_hull_meV_per_atom": 66, "magnetic_order": "none"}, "notes_on_the_results": {"notes": ["By Löwdin's projections in the DFT code, Ir's d orbitals hold 8.07 electrons, and dxy + dx²−y² − (dxz + dyz)/2 − dz² is −0.02, with z along the axis of Vzz. These counts move charge from anions to cations, so they compare only between sites with like neighbours, and to about 0.03 electron. A positive imbalance makes Vzz more positive, but uneven p orbitals, which aren't counted, often outweigh it.", "The gradient at Ir is less sure than the known error says.", "At La1, La2, Ag and In, a coarser mesh of k-points may change the gradient by up to a quarter, or by 0.04 × 10²¹ V/m² where it is small."]}, "run_times": {"this_property": ["r²SCAN single point with electric field gradients (20 atoms, 324 k-points): 3.9 min on 4 vCPUs (Intel Xeon).", "r²SCAN single point with electric field gradients on a coarser k-mesh as a check (20 atoms, 144 k-points): 38 s on 4 vCPUs (Intel Xeon).", "r²SCAN single point (20 atoms, 144 k-points): 35 s on 16 vCPUs (Intel Xeon).", "Together these used 28 vCPU-minutes."]}}